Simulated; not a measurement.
{"formula": "Sc6SnSe3S2", "space_group": "C2/m", "property": "relaxed structure and formation energy", "method": {"name": "r²SCAN", "program": "dft", "known_error": "On compounds other than oxides and halides in our tests, it missed measured formation enthalpies by 0.06 eV per atom and volumes by 1.6% on average. Its competing phases and elements may have used any of our builds. Put on one zero, their energies agreed within 0.13 meV per atom in nine of ten, but about one magnetic run in fifty ended in another state."}, "notes": ["A learned potential took the relaxation's first steps, and DFT finished it. No distortion of lower symmetry was looked for, except any that an order of spins or orbitals brings, so the crystal may be unstable against one.", "The values with spin–orbit coupling rest on a further run, with no atom moved. All the others leave it out.", "The hull is built from a list of measured and predicted phases of these elements, in the same method. Most of those were relaxed by a learned potential and then loosely by DFT, which in a few left the potential's cell as it was.", "In our tests the cohesive energies of 22 transition metals missed by 0.4 eV per atom on average, and a compound carries its elements' errors in proportion.", "The states at the Fermi level are averaged over about 0.1 eV.", "A label such as Sc1 counts that element's sites, in the structure's order.", "Our list of phases has no other structure of this formula, so none was compared."], "structure": {"cell": {"a": 16.886, "b": 3.827, "c": 7.778, "beta": 103.47}, "sites": [["Sc", "4i", 0.172, 0, 0.1099], ["Sc", "4i", 0.1754, 0, 0.5713], ["Sc", "4i", 0.492, 0, 0.7364], ["Sn", "2a", 0, 0, 0], ["Se", "2c", 0, 0, 0.5], ["Se", "4i", 0.3355, 0, 0.168], ["S", "4i", 0.3321, 0, 0.6613]], "relaxed_in": "r²SCAN", "before_relaxation": {"source": "a calculated one from the Alexandria database", "space_group": "C2/m", "cell": {"a": 16.919, "b": 3.82, "c": 7.822, "beta": 103.49}, "sites": [["Sc", "4i", 0.173, 0, 0.1121], ["Sc", "4i", 0.175, 0, 0.5723], ["Sc", "4i", 0.4908, 0, 0.7339], ["Sn", "2a", 0, 0, 0], ["Se", "2c", 0, 0, 0.5], ["Se", "4i", 0.3366, 0, 0.167], ["S", "4i", 0.3316, 0, 0.6605]]}}, "values": {"formation_energy_eV_per_atom": -1.7, "energy_above_hull_meV_per_atom": 82, "cohesive_energy_eV_per_atom": 5.11, "band_gap_eV": 0.0, "states_at_fermi_level_per_eV_per_atom": 0.4, "unenhanced_sommerfeld_coefficient_mJ_per_K2_per_mol_of_atoms": 0.95, "density_g_per_cm3": 4.68, "volume_Å3_per_atom": 20.37, "magnetic_order": "none", "formation_energy_with_spin_orbit_eV_per_atom": -1.7, "band_gap_with_spin_orbit_eV": 0.0, "states_at_fermi_level_with_spin_orbit_per_eV_per_atom": 0.4, "dimensions_of_bonding": 3, "is_polar": false, "nearest_neighbours_Å": {"Sc–S": 2.57, "Sc–Se": 2.68, "Sc–Sn": 2.78}, "neighbours": {"Sc1": "2 S at 2.62 Å, 3 Se (1 at 2.69 and 2 at 2.87 Å), 1 Sn at 2.83 Å and 3 Sc (1 at 3.58 and 2 at 3.67 Å)", "Sc2": "3 S (1 at 2.57 and 2 at 2.62 Å), 3 Se (2 at 2.82 and 1 at 2.88 Å) and 9 Sc at 3.54 to 3.83 Å [ScS₃Se₃ octahedron, angles 84 to 94°]", "Sc3": "1 S at 2.63 Å, 3 Se (2 at 2.68 and 1 at 2.83 Å) and 2 Sn at 2.78 Å [ScSSe₃, with angles of 88, 91, 93 and 178°]", "Sn": "6 Sc (4 at 2.78 and 2 at 2.83 Å) [octahedron, angles 85 to 95°]", "Se1": "6 Sc (4 at 2.68 and 2 at 2.88 Å)", "Se2": "6 Sc at 2.69 to 2.87 Å", "S": "6 Sc (1 at 2.57, 4 at 2.62 and 1 at 2.63 Å)"}, "shortest_distances_of_other_pairs_Å": {"Sn–Sn": 3.83}, "lowest_mixture_of_other_formulas": [{"formula": "Sc2SeS", "space_group": "P6_3/mmc", "share_of_atoms": 0.444, "formation_energy_eV_per_atom": -2.017, "structure_is_by_analogy": true}, {"formula": "Sc5Se6", "space_group": "C2/m", "share_of_atoms": 0.255, "formation_energy_eV_per_atom": -1.941, "structure_is_from": "Alexandria"}, {"formula": "Sc5Sn3S", "space_group": "P6_3/mcm", "share_of_atoms": 0.25, "formation_energy_eV_per_atom": -1.115, "structure_is_by_analogy": true}, {"formula": "Sc5S6", "space_group": "C2/m", "share_of_atoms": 0.051, "formation_energy_eV_per_atom": -2.213, "structure_is_from": "Alexandria"}], "energy_above_that_mixture_meV_per_atom": 82}, "notes_on_the_results": {"notes": ["Through its 3 Se and 2 S, Sc1 shares edges with 8 Sc, and corners with 9 Sc (Sc–S/Se–Sc 92 to 176°). Through its 3 Se and 3 S, Sc2 shares edges with 12 Sc, and corners with 6 Sc (Sc–S/Se–Sc 174 to 180°). Through its 3 Se and 1 S, Sc3 shares edges with 5 Sc, and corners with 10 Sc (Sc–S/Se–Sc 91 to 180°). That count leaves out Sn.", "The formation energy is relative to hcp Sc (ferromagnetic in r²SCAN, unlike the real metal; the moments lower that metal by about 40 meV per Sc atom), grey Sn, trigonal Se and orthorhombic S₈.", "No lower state came from starting with parallel or opposed spins."]}, "run_times": {"relaxation_and_ground_state": ["The learned potential PET-MAD, first guess at the structure, which DFT may not use (12 atoms): 10 s on 4 vCPUs (Intel Xeon).", "r²SCAN single point, 4 runs (12 atoms): from 15 s (36 k-points, spin-polarised) to 25 s (192 k-points, light settings) on 4 vCPUs (Intel Xeon), summing to 81 s.", "r²SCAN single point, 9 runs: from 7 s (12 atoms, 135 k-points, spin-polarised, light settings) to 27 s (24 atoms, 80 k-points, spin-polarised, light settings) on 16 vCPUs, summing to 2.5 min.", "r²SCAN relaxation (12 atoms, 160 k-points, 5 steps): 11 s on 16 vCPUs (AMD EPYC).", "r²SCAN single point with band energies (12 atoms, 200 k-points, bands at 282 k-points): 13 s on 16 vCPUs (AMD EPYC).", "r²SCAN single point with density of states (12 atoms, 96 k-points, 768-point k-mesh for the density of states): 33 s on 16 vCPUs (Intel Xeon).", "r²SCAN+SOC single point with density of states (12 atoms, 96 k-points, 768-point k-mesh for the density of states): 40 s on 16 vCPUs (AMD EPYC).", "Together these used 72 vCPU-minutes."]}}